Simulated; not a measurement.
{"material": "amorphous SiO₂/largely crystalline HfO₂ with an oxide layer of 50% Mg and 50% Sr, at 10.9×10¹⁴ cations/cm²", "family": "thinner and thicker dipole layers between amorphous silica and largely crystalline hafnia", "design": {"dopant": "Mg", "codopant": "Sr", "share": 50, "cations": 12}, "added_cations_1e14_per_cm2": {"Mg": 5.44, "Sr": 5.44}, "method": "Learned potentials made this structure. NEP89 quenched the two films, and PET-MAD relaxed them, and then, with every mass set to 25 u, melted the middle of the stack at 5000 K, held it at 3200 K for 4.5 ps, cooled it to 1400 K in 9 ps and then to 100 K, and relaxed it. r²SCAN at 500 eV (PAW, Γ point, dipole correction) then relaxed it for up to 12 steps, towards 0.12 eV/Å. Atoms tagged 0 stayed where the potentials put them, and those tagged 2 moved as one body. The undoped stacks' and crystalline oxides' values were calculated beforehand in the DFT code, with the same PAW files. A threshold shift is the vacuum step of a blank, which is the same stack with a layer of HfO₂, less this stack's. The blank's layer has as many cations as this one. What HSE06 adds to the blank is taken from a blank with eight. No cell was tested for whether bonds still join the silica to the hafnia.", "check_against_measurements": "At this dose the method failed its check. With La, Al and Y, mean shifts from the blank were 0.37 V off, where predicting no shift gives 0.29, though the three came out in the measured order. From the stack with no layer, which wasn't the check's zero, they were 0.20 V off. The measured values were interpolated or scaled from other doses, and the other elements and quantities are unchecked at this one. Measured with Mg alone, in other stacks: −0.2 V (Ritzenthaler et al., ICICDT 2015) and −0.5 V (Sato et al., VLSI Symposium 2008), both at unknown doses. Measured with Sr alone, in other stacks: the most negative of five caps of unknown dose (Kirsch et al., Applied Physics Letters, 2008), whose shifts were 0.25 to 0.6 V in size (Sivasubramani et al., VLSI Symposium 2007).", "limits": "There is no silicon channel, gate metal or fixed charge, and the layer was put at the interface by hand. The potentials have no explicit long-range electrostatics. PET-MAD's energies favour large dipoles more than r²SCAN's do, so it probably exaggerates differences between layers. The slab's free faces can set its gap. The melt's height is fixed by an assumed volume for each oxide, which the added thickness mostly repeats.", "note": "This is one small glass. Its step scatters from glass to glass by 0.6 to 1.2 V, depending on the layer, so only the mean of many is a prediction. A state's shares are as the DFT code divides it among the atoms, and another division would give other shares.", "zero_of_the_shifts": "The blank only adds HfO₂ to HfO₂, which should shift nothing, yet its vacuum step lies 0.41 ± 0.05 V from that of the stack with no layer, for an unknown cause. So the zero of these shifts is unsure by about that much, and those from the blank were mostly more negative than the measured ones.", "threshold_shift_of_all_cells_V": {"mean": -1.234, "standard_error": 0.091, "cells": 128, "mean_from_the_stack_with_no_layer": -0.824}, "r2SCAN": {"vacuum_step_hafnia_less_silica_eV": -1.877, "slab_gap_eV": 3.52, "highest_filled_state_shares": {"O": 0.94, "Si": 0.04, "Hf": 0.0, "Mg": 0.02, "Sr": 0.0}, "lowest_empty_state_shares": {"O": 0.4, "Si": 0.0, "Hf": 0.58, "Mg": 0.0, "Sr": 0.01}, "threshold_shift_V": -0.106, "largest_force_left_eV_per_angstrom": 0.52, "dopants": {"Mg": {"effective_coordination_number": 4.27, "oxygen_bond_angstrom": 2.015, "share_of_its_oxygens_on_Si": 0.47, "share_of_its_oxygens_on_Hf": 0.63}, "Sr": {"effective_coordination_number": 5.83, "oxygen_bond_angstrom": 2.564, "share_of_its_oxygens_on_Si": 0.37, "share_of_its_oxygens_on_Hf": 0.74}}, "Si_O_Si_bridges": 42, "oxygens_on_one_Si": 12, "O_O_bonds": 0}, "structure_from_the_learned_potentials": {"cell_angstrom": [10.5, 10.5, 29.0], "elements": "O Si O O O O O O O O O O O Si Si Si O O Si Si O O O O Si Si O Si Si O Si O Si O O O O Si O Si Si O O O Si O O O O O Si O O O O O O O Si O Si O Si O O Si Si Si Si O O O Hf O O Hf Hf O O O O O O O O O O O O Hf O O O Hf O Hf O O O O O O Hf O Hf O O Hf Hf Hf O O Hf O O O Hf Hf O O O O Hf O Hf Hf O Hf O Hf O Hf O O Hf Hf O O O Hf O O O Hf Mg Mg O O Mg Sr O O Sr Sr O Sr Mg Sr O O O Mg O O O O Sr Mg", "tags": "011001110001000011001101111100011001001110000010100101100001111000110011111211222221112122211112112122211122112122221122112121221122211222111212111111111111111111111111", "positions_angstrom": [[9.02, 7.674, 5.938], [9.103, 8.69, 11.946], [3.439, 6.062, 10.491], [6.569, 7.898, 8.548], [5.704, 0.952, 7.589], [2.277, 0.356, 12.414], [8.557, 8.215, 10.48], [2.526, 1.809, 9.391], [7.184, 9.766, 6.0], [5.627, 4.313, 5.372], [6.888, 3.154, 7.256], [1.259, 3.425, 11.238], [9.786, 10.264, 5.897], [10.114, 6.482, 6.276], [3.222, 9.884, 6.218], [6.782, 3.162, 5.628], [2.243, 8.27, 12.37], [1.861, 5.758, 13.33], [4.653, 4.762, 6.637], [9.652, 3.538, 5.912], [5.917, 6.438, 10.351], [1.991, 9.803, 10.044], [3.261, 10.345, 7.77], [5.791, 2.856, 9.623], [4.798, 5.921, 11.333], [2.167, 5.958, 9.493], [6.361, 2.116, 12.053], [1.592, 9.583, 11.608], [9.175, 4.836, 8.534], [6.327, 1.685, 5.138], [5.993, 0.391, 6.065], [6.98, 10.211, 9.862], [3.724, 0.349, 13.192], [0.166, 2.249, 5.771], [3.303, 5.57, 6.213], [10.036, 4.626, 12.66], [5.41, 5.811, 7.603], [2.508, 6.942, 6.63], [5.582, 10.032, 18.181], [5.401, 3.048, 11.199], [7.674, 8.937, 9.256], [2.224, 7.022, 8.222], [3.272, 8.268, 6.137], [9.987, 6.098, 7.868], [8.67, 9.215, 6.428], [1.891, 0.118, 5.596], [10.499, 9.584, 11.757], [4.352, 3.371, 7.474], [9.489, 7.456, 12.909], [10.084, 5.055, 5.466], [0.534, 0.724, 6.3], [9.621, 4.291, 9.991], [1.067, 7.062, 5.918], [3.945, 1.887, 13.664], [7.991, 9.65, 12.688], [8.748, 9.251, 8.05], [8.274, 3.358, 5.056], [9.363, 3.619, 7.495], [5.638, 2.512, 8.062], [2.306, 4.375, 9.077], [4.457, 2.477, 15.131], [3.337, 7.493, 14.743], [0.156, 4.683, 11.168], [4.597, 10.316, 5.498], [0.81, 0.624, 7.93], [6.348, 6.304, 8.803], [2.486, 3.176, 10.181], [2.824, 7.013, 13.281], [2.168, 0.381, 8.819], [7.698, 5.417, 8.798], [5.783, 3.342, 15.07], [0.892, 6.026, 10.521], [0.21, 3.862, 17.143], [1.345, 2.233, 17.781], [6.892, 1.421, 19.786], [1.876, 1.02, 23.511], [1.85, 9.486, 19.093], [6.659, 6.358, 19.535], [3.624, 7.418, 23.943], [3.624, 10.225, 23.884], [7.123, 10.227, 23.891], [7.126, 2.169, 23.942], [3.625, 4.976, 23.889], [3.191, 0.945, 19.488], [1.797, 7.543, 18.506], [8.981, 1.502, 18.112], [8.865, 5.023, 21.935], [10.492, 6.154, 20.337], [8.874, 7.744, 22.127], [8.874, 1.022, 23.513], [5.373, 10.271, 21.93], [3.613, 9.942, 14.538], [4.01, 6.258, 19.726], [5.235, 0.341, 19.957], [0.358, 9.053, 20.336], [1.875, 6.27, 23.516], [3.704, 3.56, 20.325], [8.862, 9.322, 16.251], [8.864, 10.271, 21.929], [7.283, 3.94, 20.284], [7.123, 4.978, 23.897], [5.374, 5.022, 21.934], [5.376, 1.021, 23.515], [0.964, 5.092, 15.874], [5.357, 4.69, 19.697], [6.148, 8.854, 15.092], [3.625, 2.166, 23.941], [0.126, 3.607, 22.415], [2.043, 2.637, 19.618], [1.873, 6.149, 19.918], [1.872, 5.018, 21.933], [8.958, 7.2, 18.265], [3.627, 8.856, 22.412], [1.876, 2.492, 22.124], [5.375, 7.743, 22.13], [1.872, 10.267, 21.928], [5.274, 7.843, 19.308], [8.697, 5.833, 19.676], [0.123, 10.226, 23.881], [0.126, 7.418, 23.941], [2.849, 9.709, 17.1], [1.053, 0.51, 15.319], [0.126, 8.855, 22.411], [10.063, 2.755, 15.698], [7.125, 3.612, 22.418], [8.69, 2.544, 19.743], [7.126, 7.42, 23.944], [3.626, 3.607, 22.415], [0.129, 2.834, 20.329], [9.812, 0.69, 16.318], [0.127, 2.167, 23.94], [8.874, 6.272, 23.518], [5.377, 2.494, 22.129], [9.089, 4.222, 18.47], [4.732, 9.523, 16.437], [5.376, 6.271, 23.519], [8.875, 2.495, 22.127], [0.124, 4.976, 23.886], [4.665, 1.194, 16.189], [10.345, 6.234, 14.267], [3.799, 9.0, 20.191], [1.875, 7.741, 22.126], [3.086, 3.14, 15.694], [7.124, 8.861, 22.415], [1.895, 9.161, 15.282], [6.64, 0.213, 11.62], [8.716, 5.537, 15.112], [4.427, 6.827, 12.649], [2.492, 1.2, 16.551], [3.333, 5.591, 16.607], [0.547, 7.757, 15.356], [5.485, 4.552, 11.866], [8.776, 9.644, 19.282], [1.422, 3.061, 13.858], [4.913, 10.1, 12.404], [7.93, 3.339, 13.909], [10.314, 8.128, 17.106], [6.708, 2.241, 17.087], [5.326, 4.2, 17.87], [1.765, 4.576, 18.7], [0.336, 9.955, 17.855], [7.795, 9.836, 14.644], [6.657, 9.038, 20.271], [3.758, 3.005, 11.16], [8.094, 1.154, 15.241], [5.027, 7.628, 17.335], [7.355, 7.01, 16.375], [4.954, 8.524, 13.626]]}, "structure_after_r2SCAN": {"cell_angstrom": [10.5, 10.5, 29.0], "elements": "O Si O O O O O O O O O O O Si Si Si O O Si Si O O O O Si Si O Si Si O Si O Si O O O O Si O Si Si O O O Si O O O O O Si O O O O O O O Si O Si O Si O O Si Si Si Si O O O Hf O O Hf Hf O O O O O O O O O O O O Hf O O O Hf O Hf O O O O O O Hf O Hf O O Hf Hf Hf O O Hf O O O Hf Hf O O O O Hf O Hf Hf O Hf O Hf O Hf O O Hf Hf O O O Hf O O O Hf Mg Mg O O Mg Sr O O Sr Sr O Sr Mg Sr O O O Mg O O O O Sr Mg", "tags": "011001110001000011001101111100011001001110000010100101100001111000110011111211222221112122211112112122211122112122221122112121221122211222111212111111111111111111111111", "positions_angstrom": [[9.02, 7.674, 5.938], [8.973, 8.805, 11.952], [3.405, 6.064, 10.472], [6.569, 7.898, 8.548], [5.704, 0.952, 7.589], [2.116, 0.554, 12.258], [8.479, 8.267, 10.498], [2.485, 1.807, 9.426], [7.184, 9.766, 6.0], [5.627, 4.313, 5.372], [6.888, 3.154, 7.256], [1.234, 3.517, 11.25], [9.786, 10.264, 5.897], [10.114, 6.482, 6.276], [3.222, 9.884, 6.218], [6.782, 3.162, 5.628], [2.251, 8.474, 12.33], [1.828, 6.034, 13.236], [4.653, 4.762, 6.637], [9.652, 3.538, 5.912], [5.904, 6.446, 10.336], [1.916, 9.787, 9.994], [3.261, 10.345, 7.77], [5.806, 2.895, 9.616], [4.759, 5.996, 11.314], [2.134, 5.975, 9.478], [6.338, 2.233, 12.03], [1.496, 9.697, 11.551], [9.175, 4.836, 8.534], [6.327, 1.685, 5.138], [5.993, 0.391, 6.065], [6.936, 10.257, 9.775], [3.575, 0.574, 13.01], [0.166, 2.249, 5.771], [3.303, 5.57, 6.213], [9.995, 4.822, 12.643], [5.41, 5.811, 7.603], [2.508, 6.942, 6.63], [5.236, 10.311, 18.01], [5.362, 3.148, 11.17], [7.644, 8.964, 9.23], [2.224, 7.022, 8.222], [3.272, 8.268, 6.137], [9.987, 6.098, 7.868], [8.67, 9.215, 6.428], [1.891, 0.118, 5.596], [10.413, 9.622, 11.772], [4.352, 3.371, 7.474], [9.23, 7.597, 12.998], [10.084, 5.055, 5.466], [0.534, 0.724, 6.3], [9.61, 4.307, 9.997], [1.067, 7.062, 5.918], [3.786, 2.11, 13.49], [7.883, 9.843, 12.602], [8.748, 9.251, 8.05], [8.274, 3.358, 5.056], [9.363, 3.619, 7.495], [5.638, 2.512, 8.062], [2.228, 4.394, 9.04], [4.326, 2.674, 14.949], [3.415, 7.709, 14.667], [0.129, 4.774, 11.158], [4.597, 10.316, 5.498], [0.81, 0.624, 7.93], [6.348, 6.304, 8.803], [2.423, 3.21, 10.154], [2.845, 7.238, 13.235], [2.168, 0.381, 8.819], [7.698, 5.417, 8.798], [5.601, 3.626, 14.856], [0.856, 6.098, 10.489], [-0.265, 4.466, 16.733], [0.87, 2.737, 17.502], [6.468, 1.92, 19.498], [1.509, 1.551, 23.291], [1.542, 9.968, 18.962], [6.34, 6.835, 19.426], [3.258, 7.95, 23.723], [3.258, 10.757, 23.664], [6.757, 10.759, 23.671], [6.76, 2.7, 23.722], [3.258, 5.508, 23.669], [2.811, 1.447, 19.076], [1.376, 8.03, 18.339], [8.655, 1.882, 17.965], [8.498, 5.554, 21.715], [10.159, 6.627, 20.155], [8.507, 8.276, 21.908], [8.508, 1.554, 23.294], [5.007, 10.802, 21.71], [3.434, 10.161, 14.341], [3.666, 6.731, 19.463], [4.884, 0.784, 19.698], [-0.011, 9.581, 20.137], [1.509, 6.802, 23.296], [3.303, 4.073, 20.077], [8.768, 9.686, 16.084], [8.497, 10.803, 21.709], [6.916, 4.395, 20.102], [6.756, 5.51, 23.677], [5.007, 5.554, 21.714], [5.01, 1.552, 23.295], [1.038, 5.279, 15.575], [5.018, 5.152, 19.509], [6.032, 9.159, 14.929], [3.258, 2.698, 23.721], [-0.241, 4.138, 22.196], [1.616, 3.165, 19.294], [1.528, 6.59, 19.678], [1.506, 5.55, 21.713], [8.671, 7.65, 18.105], [3.26, 9.388, 22.192], [1.509, 3.023, 21.904], [5.008, 8.275, 21.91], [1.506, 10.798, 21.708], [4.978, 8.298, 19.113], [8.362, 6.28, 19.506], [-0.244, 10.758, 23.661], [-0.241, 7.95, 23.721], [2.623, 10.046, 16.912], [0.883, 0.959, 15.169], [-0.241, 9.387, 22.191], [9.741, 3.13, 15.424], [6.758, 4.143, 22.198], [8.347, 3.01, 19.537], [6.76, 7.952, 23.724], [3.259, 4.139, 22.195], [-0.228, 3.325, 20.128], [9.629, 1.134, 16.199], [-0.24, 2.699, 23.72], [8.507, 6.804, 23.299], [5.011, 3.026, 21.909], [8.71, 4.657, 18.306], [4.489, 9.75, 16.206], [5.009, 6.803, 23.299], [8.508, 3.027, 21.907], [-0.243, 5.508, 23.666], [4.626, 1.389, 15.95], [10.42, 6.481, 14.223], [3.454, 9.492, 19.991], [1.508, 8.272, 21.906], [2.992, 3.299, 15.617], [6.758, 9.392, 22.195], [1.659, 9.63, 15.14], [6.562, 0.364, 11.484], [9.01, 5.743, 15.525], [4.419, 7.004, 12.556], [2.282, 1.588, 16.584], [3.271, 5.804, 16.401], [0.516, 8.066, 15.244], [5.426, 4.632, 11.891], [8.441, 10.051, 19.026], [1.262, 3.162, 13.847], [4.777, 10.35, 12.217], [7.77, 3.474, 13.697], [10.189, 8.516, 16.997], [6.485, 2.628, 16.917], [5.084, 4.605, 17.698], [1.348, 5.068, 18.429], [0.125, 10.463, 17.684], [7.652, 10.168, 14.535], [6.324, 9.554, 20.093], [3.738, 3.11, 11.068], [7.873, 1.479, 15.11], [4.887, 7.921, 17.151], [7.228, 7.372, 16.186], [4.933, 8.782, 13.42]]}, "run_times": ["melt and quench of 2 cells with the learned potential PET-MAD, 64 runs (168 atoms): 3,238 to 5,884 s each on 4 vCPUs (AMD EPYC, Intel Xeon).", "r²SCAN relaxation, 128 runs (168 atoms): 125 to 979 s each on 16 vCPUs (AMD EPYC, Intel Xeon).", "HSE06 single point, 4 runs (168 atoms): 448 to 914 s each on 16 vCPUs (AMD EPYC, Intel Xeon)."]}